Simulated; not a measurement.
{"film": "hydrogenated amorphous silicon carbonitride (SiCN:H) with 39% H", "guest": "Re", "charge": "0", "method": "Plane-wave PAW DFT in our DFT code, at Γ, in fixed periodic cells with one added atom of the guest. Many starts were proposed by a learned potential, and r²SCAN found every structure here, with a cutoff of 330 eV, coarse grids and a held total spin. Energies are single points at those structures, with a free spin and the program's search for lower electronic states, in r²SCAN, r²SCAN+rVV10 and PBEsol at 570 eV, and in HSE06 and DD-PBE0 at 510 eV. (The cutoffs are smooth, and the program's warnings quote their upper ends, 10% higher.) Another method may prefer another site, spin or path than r²SCAN's. DD-PBE0 is PBE0 with 1/ε∞ of exact exchange, here 0.3. A full shell with a wide gap was tested for a magnetic state only in r²SCAN. There is no spin–orbit coupling, and no thermal or zero-point term. A cell's highest filled and lowest empty Kohn–Sham levels are given where they lie at the guest, shifted for its images, which can put them outside the gap.", "cells": "The film is modelled by 5 periodic cells, with no surface, which were chosen from 12 for a low energy and a wide gap. Each was built from chosen groups, with no dangling bond, by Wooten, Winer and Weaire's bond switching on our own rough springs, at a chosen 1.9 g/cm³, so its chemistry is assumed, and a deposited film has more defects. The learned potential PET-MAD-S 1.6 then relaxed each, with or without a brief anneal, and kept whichever of 50 or more local disturbances lowered it, and r²SCAN+rVV10 relaxed it to zero stress. This record uses 4 of them.", "check_against_measurements": "This film and charge haven't been checked. In the method's main check, which it missed, singly charged ions' barriers in SiO₂ and As₂Se₃ were about a quarter too low. Six looser comparisons were from 56% too low to 31% too high, and four disputed or doubtful measurements were missed by factors of 2 to 9.", "known_errors": "Cells' barriers scatter by a median 21% of their mean. A missed chain leaves a barrier too high, and a missed site too low. Searched twice as hard from another seed, 11 barriers under 2.8 eV moved by a mean of 7% (37% at worst). Higher ones are usually too high: 11 moved by a mean of 12% (39% at worst), mostly downwards. The RPA, at r²SCAN's structures, differed from 113 full shells' barriers by a mean of 4%, and VASP's r²SCAN from 14 barriers by 1%. In cells four times as large, 9 barriers at charge +1 moved by a mean of 1.4%, and 3 other saddles weren't found again. Real films have rarer and deeper traps, and other defects, than a few small cells do.", "film_alone": {"atoms_in_a_cell": {"Si": 36, "N": 22, "C": 28, "H": 54}, "density_g_per_cm3": 1.89, "r²SCAN_permittivity_at_Γ_as_a_median_of_three_cells": {"static": 4.92, "optical": 3.31}, "gap_at_Γ_eV": {"r²SCAN": 4.04, "r²SCAN+rVV10": 3.95, "PBEsol": 3.52, "HSE06": 4.76, "DD-PBE0": 5.89}}, "definitions": "A cell's barrier is the highest top on the lowest chain of hops found that takes the guest from its lowest site to a site at least 10 Å away, and counts from the lowest site. The search, in r²SCAN, pulled the guest from the low sites in many directions, ran elastic bands between some of them, converged the saddles that mattered, and relaxed to both sides of each. The other methods were run only at the first site and r²SCAN's one or two highest tops, so they can miss their own highest. It's that atom's own barrier, with no field and no other defect. The charge is the whole cell's, and the barrier has no correction for its images. The film's strain energy is that of its atoms as they stand, with the guest taken away, over the untouched film. Its lasting change compares the last site with the first, each emptied and relaxed. Two of the film's atoms count as bonded up to 0.33 Å over their covalent radii's sum, unless both are Si, Ge, B or P and they share two or more N, O or C neighbours. A bond is listed as broken or made only if their distance also changes by over 0.5 Å, and a metal's contacts with metals, Si or Ge aren't listed.", "this_charge's_mean_energy_over_the_stablest_at_mid-gap_eV": {"r²SCAN": 0.0, "HSE06": 0.0}, "mean_barrier_eV": {"r²SCAN": 3.61, "r²SCAN+rVV10": 3.63, "PBEsol": 3.84, "HSE06": 3.65, "DD-PBE0": 3.66}, "methods_spread_percent_of_r²SCAN's": 6, "methods_agree_on_the_cells'_order": false, "rates": {"about": "log₁₀ of the rate a second of such a move, from each method's mean barrier, with an assumed prefactor of 10¹³ a second, no field, and the film and the charge unchanged. An error of 0.2 eV is 1.5 powers of ten at 400 °C.", "100 °C": {"r²SCAN": -35.8, "r²SCAN+rVV10": -36.0, "PBEsol": -38.9, "HSE06": -36.3, "DD-PBE0": -36.4, "r²SCAN's_slowest_and_fastest_cells": [-42.3, -27.4]}, "400 °C": {"r²SCAN": -14.0, "r²SCAN+rVV10": -14.2, "PBEsol": -15.7, "HSE06": -14.3, "DD-PBE0": -14.4, "r²SCAN's_slowest_and_fastest_cells": [-17.7, -9.4]}}, "by_cell": {"cell 1": {"search": "629 pulls (272 of them drawing together atoms of the film that had lost a bond) and 23 bands met 454 sites and 28 converged saddles, in 38,460 force calls, of which the last 5,034 gained little or nothing.", "barrier_eV": {"r²SCAN": 2.99, "r²SCAN+rVV10": 3.02, "PBEsol": 3.03, "HSE06": 3.09, "DD-PBE0": 3.17}, "r²SCAN": {"lowest_site": {"film's_bonds_changed": {"broken": {"Si–C": 1, "Si–H": 1}}, "neighbours_Å": "H 1.67, H 1.82, C 2.21, N 2.46, Si 2.48, N 2.74", "guest's_Bader_charge_e": 0.09, "cell's_moment_μB": 1.0, "guest's_Hirshfeld_moment_μB": 0.79, "highest_filled_level": {"over_the_film's_valence_edge_eV": 0.72, "share_on_the_guest": 0.43}, "lowest_empty_level": {"over_the_film's_valence_edge_eV": 2.1, "share_on_the_guest": 0.58}, "film's_strain_energy_eV": 6.58, "atoms_within_3.6_Å_of_the_guest_xyz": "H 0.50 -1.17 1.07; H 0.01 1.66 -0.74; C -2.19 0.17 -0.25; Si -0.62 -2.28 -0.08; Si -1.56 1.88 -0.01; N 2.29 -0.36 -0.82; Si -0.85 0.73 2.21; H 2.23 0.37 -1.53; N 0.51 -0.85 -2.55; Si 1.69 -1.80 -1.65; N -1.38 2.31 1.65; H 2.42 1.95 1.16; C 0.94 -3.15 -0.61; H 2.71 -0.12 2.07; N -1.37 -2.92 1.31; H 0.07 0.86 3.38"}, "highest_top": {"distance_from_the_lowest_site_Å": 2.6, "film's_bonds_changed_since_then": {"broken": {"Si–H": 1, "Si–C": 1}, "made": {"Si–C": 1, "Si–N": 1}}, "neighbours_Å": "H 1.66, H 1.67, Si 2.17, C 2.19, H 2.30", "guest's_Bader_charge_e": -0.1, "cell's_moment_μB": 1.0, "guest's_Hirshfeld_moment_μB": 0.9, "highest_filled_level": {"over_the_film's_valence_edge_eV": 1.34, "share_on_the_guest": 0.47}, "lowest_empty_level": {"over_the_film's_valence_edge_eV": 2.98, "share_on_the_guest": 0.5}, "film's_strain_energy_eV": 9.57, "atoms_within_3.6_Å_of_the_guest_xyz": "H 1.07 -0.10 -1.26; H 1.41 0.30 0.85; Si -0.04 2.17 -0.10; C -2.08 -0.66 0.22; H 0.68 -1.94 1.02; C -0.21 -2.46 1.46; H 2.79 -0.56 -0.82; Si -1.63 -2.47 0.22; Si -2.89 -0.54 -1.38; N -1.22 2.84 -1.14; C -1.68 -0.39 -2.82; Si -1.70 1.65 -2.31; N -1.13 -2.92 -1.35; H 0.65 3.33 0.55; Si -0.69 -2.08 -2.80; Si -3.07 -0.52 1.75"}, "hops": [{"top_eV": 2.99, "neighbours_at_the_top_Å": "H 1.66, H 1.67, Si 2.17, C 2.19, H 2.30", "next_site_eV": 0.87, "neighbours_there_Å": "H 1.63, H 1.65, H 1.66, N 2.21, C 2.21, Si 2.37, Si 2.53", "guest_moves_Å": 4.3, "film's_largest_move_Å": 6.3, "lesser_sites_passed": 10}, {"top_eV": 1.72, "neighbours_at_the_top_Å": "H 1.62, H 1.63, H 1.64, C 2.20, N 2.26, N 2.37, Si 2.45, Si 2.48", "next_site_eV": 0.05, "neighbours_there_Å": "H 1.64, H 1.64, N 2.08, C 2.17, N 2.33, Si 2.41, Si 2.50", "guest_moves_Å": 1.2, "film's_largest_move_Å": 3.7, "lesser_sites_passed": 2}, {"top_eV": 1.31, "neighbours_at_the_top_Å": "H 1.62, H 1.63, H 1.66, C 2.19, N 2.19, N 2.29", "next_site_eV": 0.39, "neighbours_there_Å": "H 1.64, H 1.65, H 1.65, C 2.18, N 2.23, N 2.38, N 2.42", "guest_moves_Å": 0.6, "film's_largest_move_Å": 2.8, "lesser_sites_passed": 1}, {"top_eV": 2.67, "top_is": "the highest point of a pull or a band, as no saddle converged", "neighbours_at_the_top_Å": "H 1.64, H 1.69, H 1.80, H 1.88, N 2.73", "next_site_eV": 0.95, "neighbours_there_Å": "H 1.62, H 1.63, H 1.63, N 2.00, C 2.14, Si 2.46", "guest_moves_Å": 6.8, "film's_largest_move_Å": 6.3, "lesser_sites_passed": 13}, {"top_eV": 2.54, "neighbours_at_the_top_Å": "H 1.60, H 1.65, H 1.72, C 2.04, N 2.23", "next_site_eV": 1.19, "neighbours_there_Å": "H 1.62, H 1.62, H 1.64, H 1.67, C 2.15", "guest_moves_Å": 2.7, "film's_largest_move_Å": 2.9, "lesser_sites_passed": 1}, {"top_eV": 2.53, "top_is": "the highest point of a pull or a band, as no saddle converged", "neighbours_at_the_top_Å": "H 1.60, H 1.62, H 1.63, H 1.89, H 2.03, C 2.16", "next_site_eV": 1.22, "neighbours_there_Å": "H 1.63, H 1.64, H 1.65, H 1.65, C 2.19, Si 2.35, C 2.66", "guest_moves_Å": 2.6, "film's_largest_move_Å": 3.3, "lesser_sites_passed": 5}], "film's_bonds_changed_at_the_end": {"broken": {"Si–H": 2, "C–H": 2}, "made": {"Si–C": 2, "Si–H": 1}}, "lasting_change_in_the_film_eV": 0.39}}, "cell 2": {"search": "4 paths that a learned potential proposed, 279 pulls (106 of them drawing together atoms of the film that had lost a bond) and 18 bands met 240 sites and 30 converged saddles, in 20,084 force calls, of which the last 8,039 gained little or nothing.", "barrier_eV": {"r²SCAN": 3.61, "r²SCAN+rVV10": 3.63, "PBEsol": 3.64, "HSE06": 3.49, "DD-PBE0": 3.44}, "r²SCAN": {"lowest_site": {"film's_bonds_changed": {"broken": {"Si–N": 1, "Si–H": 1}}, "neighbours_Å": "H 1.72, N 1.88, Si 2.30, Si 2.41, N 2.46", "guest's_Bader_charge_e": 0.26, "cell's_moment_μB": 1.0, "guest's_Hirshfeld_moment_μB": 0.84, "highest_filled_level": {"over_the_film's_valence_edge_eV": 0.83, "share_on_the_guest": 0.61}, "lowest_empty_level": {"over_the_film's_valence_edge_eV": 2.35, "share_on_the_guest": 0.6}, "film's_strain_energy_eV": 7.21, "atoms_within_3.6_Å_of_the_guest_xyz": "H 0.52 -1.45 -0.75; N 0.74 1.19 1.25; Si -1.31 1.59 -1.03; Si -1.63 -0.89 1.54; N 1.82 1.18 -1.18; H 0.54 1.21 2.25; Si 2.01 2.00 0.43; C -1.85 0.21 -2.24; H 2.69 -1.20 0.09; H -1.02 -0.28 -2.75; H -2.45 -0.53 -1.71; H 2.63 0.61 -1.41; H 1.69 -0.91 2.57; H -2.51 -2.32 -0.33; C -2.24 -2.52 0.70; H -1.37 -3.19 0.68; N -2.64 2.35 -0.17; C -0.24 2.95 -1.98; N -3.05 0.15 1.90"}, "highest_top": {"distance_from_the_lowest_site_Å": 9.5, "film's_bonds_changed_since_then": {"broken": {"C–H": 1}, "made": {"Si–N": 1, "Si–H": 1}}, "neighbours_Å": "H 1.63, H 1.92, H 1.95, C 2.02", "guest's_Bader_charge_e": 0.74, "cell's_moment_μB": 3.0, "guest's_Hirshfeld_moment_μB": 2.34, "highest_filled_level": {"over_the_film's_valence_edge_eV": 1.21, "share_on_the_guest": 0.59}, "lowest_empty_level": {"over_the_film's_valence_edge_eV": 2.36, "share_on_the_guest": 0.53}, "film's_strain_energy_eV": 5.16, "atoms_within_3.6_Å_of_the_guest_xyz": "H 1.32 -0.74 0.62; H 0.42 -1.79 -0.55; H 0.87 0.24 -1.73; C -0.38 1.82 0.79; C 0.77 1.38 -1.83; H -1.35 2.09 0.32; C -0.33 -2.15 -1.34; H 2.64 0.19 -0.31; H -1.39 -1.98 -1.13; Si 0.94 2.50 -0.28; H -0.68 -2.11 1.68; H -0.14 1.63 -2.38; H -0.08 -1.76 -2.33; H 2.51 -1.49 -1.54; H -3.18 0.28 0.98; H 1.63 1.51 -2.49; Si -0.33 2.57 2.46; N 2.45 2.57 0.57"}, "hops": [{"top_eV": 3.51, "top_is": "the highest point of a pull or a band, as no saddle converged", "neighbours_at_the_top_Å": "C 2.11, N 2.21, Si 2.35, N 2.44, Si 2.48", "next_site_eV": 1.67, "neighbours_there_Å": "H 1.62, H 1.66, C 2.03, Si 2.31, H 2.36, C 2.61", "guest_moves_Å": 7.4, "film's_largest_move_Å": 2.3, "lesser_sites_passed": 7}, {"top_eV": 2.93, "top_is": "the highest point of a pull or a band, as no saddle converged", "neighbours_at_the_top_Å": "H 1.61, H 1.86, C 1.99", "next_site_eV": 1.87, "neighbours_there_Å": "H 1.64, H 1.65, C 2.01, H 2.15, Si 2.39", "guest_moves_Å": 1.4, "film's_largest_move_Å": 3.0, "lesser_sites_passed": 1}, {"top_eV": 3.43, "top_is": "the highest point of a pull or a band, as no saddle converged", "neighbours_at_the_top_Å": "H 1.63, H 1.74, H 1.80, H 1.96, C 2.08", "next_site_eV": 1.99, "neighbours_there_Å": "H 1.61, H 1.64, H 1.96, C 2.08, C 2.11, H 2.41", "guest_moves_Å": 1.4, "film's_largest_move_Å": 2.6}, {"top_eV": 3.11, "neighbours_at_the_top_Å": "H 1.62, H 1.63, H 1.67, H 2.01, C 2.08, C 2.27", "next_site_eV": 1.99, "neighbours_there_Å": "H 1.61, H 1.64, H 1.96, C 2.08, C 2.11, H 2.42", "guest_moves_Å": 0.0, "film's_largest_move_Å": 2.7, "lesser_sites_passed": 1}, {"top_eV": 3.02, "neighbours_at_the_top_Å": "H 1.63, H 1.71, H 1.87, C 2.11, H 2.27", "next_site_eV": 2.23, "neighbours_there_Å": "H 1.61, H 1.64, H 1.97, C 2.06, C 2.12", "guest_moves_Å": 0.5, "film's_largest_move_Å": 1.6}, {"top_eV": 3.61, "neighbours_at_the_top_Å": "H 1.63, H 1.92, H 1.95, C 2.02", "next_site_eV": 2.78, "neighbours_there_Å": "H 1.63, H 1.66, C 2.10, H 2.15, Si 2.31", "guest_moves_Å": 2.3, "film's_largest_move_Å": 2.8, "lesser_sites_passed": 3}], "film's_bonds_changed_at_the_end": {"broken": {"Si–H": 1, "C–H": 1}, "made": {"Si–N": 1, "Si–H": 1}}, "lasting_change_in_the_film_eV": 2.35}}, "cell 3": {"search": "5 paths that a learned potential proposed, 536 pulls (225 of them drawing together atoms of the film that had lost a bond) and 17 bands met 394 sites and 43 converged saddles, in 32,566 force calls, of which the last 8,071 gained little or nothing.", "barrier_eV": {"r²SCAN": 4.1, "r²SCAN+rVV10": 4.14, "PBEsol": 5.14, "HSE06": 4.33, "DD-PBE0": 4.29}, "r²SCAN": {"lowest_site": {"film's_bonds_changed": {"broken": {"Si–H": 3, "C–H": 1}, "made": {"Si–N": 1}}, "neighbours_Å": "H 1.63, H 1.64, H 1.66, H 1.69, C 2.17, Si 2.42, Si 2.46, N 2.75", "guest's_Bader_charge_e": 0.49, "cell's_moment_μB": 1.0, "guest's_Hirshfeld_moment_μB": 0.6, "highest_filled_level": {"over_the_film's_valence_edge_eV": 1.83, "share_on_the_guest": 0.38}, "lowest_empty_level": {"over_the_film's_valence_edge_eV": 3.08, "share_on_the_guest": 0.36}, "film's_strain_energy_eV": 10.58, "atoms_within_3.6_Å_of_the_guest_xyz": "H 0.29 1.37 -0.84; H 0.32 -0.30 1.58; H 0.97 -1.31 0.33; H 1.66 0.33 0.01; C -1.66 0.48 -1.33; Si 0.39 1.87 1.49; Si -1.84 0.30 1.61; N 0.42 -1.04 -2.51; H 1.82 1.92 -0.93; H -2.07 1.47 -1.20; H -0.54 -2.76 0.23; H -2.48 -0.25 -1.33; Si -0.68 0.36 -2.90; H -2.02 -2.16 -0.52; C -1.20 -2.88 -0.63; H 2.10 0.42 2.57; C -1.27 1.95 2.44; Si -0.45 -2.52 -2.28; H 1.60 -2.14 2.27; H 3.16 -1.41 -0.57; C 2.04 1.51 2.53"}, "highest_top": {"distance_from_the_lowest_site_Å": 9.9, "film's_bonds_changed_since_then": {"broken": {"Si–H": 2, "Si–N": 2, "C–H": 1}, "made": {"Si–H": 4, "C–H": 1}}, "neighbours_Å": "H 1.73, H 1.73, N 1.98, H 2.05, Si 2.27, H 2.29, H 2.30", "guest's_Bader_charge_e": 0.3, "cell's_moment_μB": 1.0, "guest's_Hirshfeld_moment_μB": 1.33, "highest_filled_level": {"over_the_film's_valence_edge_eV": 1.19, "share_on_the_guest": 0.42}, "film's_strain_energy_eV": 9.79, "atoms_within_3.6_Å_of_the_guest_xyz": "H 0.64 -1.58 -0.27; H -0.30 1.71 0.03; N -0.72 0.32 -1.82; H 1.60 1.19 -0.51; Si -2.01 -0.26 1.02; H -1.04 -1.41 1.47; H 2.26 -0.40 0.21; C 2.34 0.70 0.18; H -0.18 -0.28 -2.44; Si -0.37 1.51 1.93; H 0.79 -2.09 -2.19; N -1.98 0.93 2.31; H -1.68 -2.58 -1.06; N 1.05 1.08 2.95; Si 2.43 1.39 1.92; Si -2.19 0.83 -2.57; N -3.40 -0.99 0.35"}, "hops": [{"top_eV": 1.07, "top_is": "the highest point of a pull or a band, as no saddle converged", "neighbours_at_the_top_Å": "H 1.70, H 1.70, H 1.71, H 1.88, Si 2.44", "next_site_eV": 0.13, "neighbours_there_Å": "H 1.64, H 1.70, H 1.70, H 1.70, C 2.14", "guest_moves_Å": 0.2, "film's_largest_move_Å": 2.0, "lesser_sites_passed": 2}, {"top_eV": 1.93, "top_is": "the highest point of a pull or a band, as no saddle converged", "neighbours_at_the_top_Å": "H 1.62, H 1.67, H 1.76, H 1.85, C 2.11, C 2.16", "next_site_eV": 1.34, "neighbours_there_Å": "H 1.60, H 1.63, H 1.67, H 1.84, C 2.08, C 2.14, Si 2.44", "guest_moves_Å": 1.8, "film's_largest_move_Å": 2.0, "lesser_sites_passed": 2}, {"top_eV": 2.88, "neighbours_at_the_top_Å": "H 1.67, H 1.69, H 1.75, N 2.17, N 2.27, C 2.29", "next_site_eV": 1.67, "neighbours_there_Å": "H 1.65, H 1.66, N 2.15, N 2.25, C 2.30, Si 2.33", "guest_moves_Å": 3.1, "film's_largest_move_Å": 2.6, "lesser_sites_passed": 4}, {"top_eV": 4.09, "neighbours_at_the_top_Å": "H 1.63, H 1.63, Si 2.34", "next_site_eV": 2.64, "neighbours_there_Å": "H 1.63, H 1.66, N 1.97, H 2.08, H 2.26, Si 2.45", "guest_moves_Å": 5.7, "film's_largest_move_Å": 5.2, "lesser_sites_passed": 5}, {"top_eV": 4.1, "neighbours_at_the_top_Å": "H 1.73, H 1.73, N 1.98, H 2.05, Si 2.27, H 2.29, H 2.30", "next_site_eV": 3.22, "neighbours_there_Å": "H 1.69, H 1.69, H 1.69, H 2.03, N 2.08, H 2.25, Si 2.29, Si 2.43", "guest_moves_Å": 0.1, "film's_largest_move_Å": 2.2, "lesser_sites_passed": 1}, {"top_eV": 3.87, "neighbours_at_the_top_Å": "H 1.66, H 1.66, H 1.98, N 2.02, Si 2.22, H 2.29, Si 2.52", "next_site_eV": 2.83, "neighbours_there_Å": "H 1.64, H 1.69, N 2.00, H 2.24, H 2.27, Si 2.35, Si 2.48", "guest_moves_Å": 0.4, "film's_largest_move_Å": 2.3}], "film's_bonds_changed_at_the_end": {"broken": {"Si–H": 3, "Si–N": 2, "C–H": 1}, "made": {"Si–H": 5, "C–H": 1}}, "lasting_change_in_the_film_eV": 1.42}}, "cell 4": {"search": "7 paths that a learned potential proposed, 400 pulls (144 of them drawing together atoms of the film that had lost a bond) and 20 bands met 338 sites and 53 converged saddles, in 32,107 force calls, of which the last 3,800 gained little or nothing.", "barrier_eV": {"r²SCAN": 3.74, "r²SCAN+rVV10": 3.73, "PBEsol": 3.57, "HSE06": 3.68, "DD-PBE0": 3.76}, "r²SCAN": {"lowest_site": {"film's_bonds_changed": {"broken": {"Si–C": 2}}, "neighbours_Å": "C 2.10, Si 2.36, C 2.37, Si 2.50", "guest's_Bader_charge_e": 0.16, "cell's_moment_μB": 3.0, "guest's_Hirshfeld_moment_μB": 2.6, "highest_filled_level": {"over_the_film's_valence_edge_eV": 0.79, "share_on_the_guest": 0.49}, "lowest_empty_level": {"over_the_film's_valence_edge_eV": 2.24, "share_on_the_guest": 0.66}, "film's_strain_energy_eV": 3.3, "atoms_within_3.6_Å_of_the_guest_xyz": "C 0.94 -0.88 1.66; Si 2.07 0.24 -1.10; C 0.73 1.06 -1.99; Si -1.57 1.95 0.07; H 0.23 -1.49 2.24; N 1.49 1.99 1.68; H 0.06 -2.69 -1.37; Si 1.74 0.51 2.64; H -1.85 2.31 1.51; Si 2.33 -2.14 1.23; H 1.69 -3.00 0.21; Si 0.65 2.89 -1.76; H 0.84 2.63 2.11; N 2.73 -1.17 -1.85; H -3.00 0.84 -1.61; C 3.34 1.18 -0.14; C -3.27 1.30 -0.64"}, "highest_top": {"distance_from_the_lowest_site_Å": 8.5, "film's_bonds_changed_since_then": {"broken": {"Si–C": 1, "C–H": 1}, "made": {"Si–N": 1, "Si–C": 2}}, "neighbours_Å": "H 1.69, H 2.00, C 2.10, N 2.44", "guest's_Bader_charge_e": 0.83, "cell's_moment_μB": 3.0, "guest's_Hirshfeld_moment_μB": 2.53, "highest_filled_level": {"over_the_film's_valence_edge_eV": 1.78, "share_on_the_guest": 0.57}, "lowest_empty_level": {"over_the_film's_valence_edge_eV": 3.03, "share_on_the_guest": 0.56}, "film's_strain_energy_eV": 6.26, "atoms_within_3.6_Å_of_the_guest_xyz": "H 1.66 0.14 -0.25; H -1.83 -0.74 0.33; C 0.22 -1.37 1.58; N -0.28 -0.14 -2.42; H 0.90 1.38 1.85; C -2.51 0.10 0.02; H 1.11 -1.98 1.39; H -0.63 -2.06 1.63; H 0.70 -0.01 -2.65; H 0.33 -0.92 2.57; N -0.91 2.43 -1.12; Si -2.15 1.91 0.09; Si -1.08 1.43 -2.59; C 0.48 1.79 2.77; Si -0.87 -1.80 -2.88; H 2.89 -0.35 2.01; N -2.28 -1.90 -1.94; Si -3.15 -0.43 -1.63"}, "hops": [{"top_eV": 2.78, "top_is": "the highest point of a pull or a band, as no saddle converged", "neighbours_at_the_top_Å": "C 2.05, Si 2.24, H 2.35", "next_site_eV": 1.14, "neighbours_there_Å": "C 2.11, Si 2.27, C 2.31", "guest_moves_Å": 1.8, "film's_largest_move_Å": 1.3, "lesser_sites_passed": 1}, {"top_eV": 2.64, "neighbours_at_the_top_Å": "H 1.63, Si 2.28, C 2.70", "next_site_eV": 1.37, "neighbours_there_Å": "H 1.69, N 2.18, Si 2.25, N 2.32, C 2.69", "guest_moves_Å": 3.5, "film's_largest_move_Å": 2.3, "lesser_sites_passed": 4}, {"top_eV": 2.99, "neighbours_at_the_top_Å": "H 1.71, C 2.04, Si 2.43", "next_site_eV": 1.17, "neighbours_there_Å": "H 1.74, C 2.03, C 2.12, Si 2.47", "guest_moves_Å": 2.3, "film's_largest_move_Å": 3.3, "lesser_sites_passed": 3}, {"top_eV": 2.97, "top_is": "the highest point of a pull or a band, as no saddle converged", "neighbours_at_the_top_Å": "H 1.68, C 2.06, C 2.12, H 2.14, C 2.53, Si 2.86", "next_site_eV": 1.11, "neighbours_there_Å": "H 1.69, C 2.12, C 2.16, C 2.35, Si 2.37, Si 2.42", "guest_moves_Å": 0.3, "film's_largest_move_Å": 3.8, "lesser_sites_passed": 3}, {"top_eV": 3.54, "top_is": "the highest point of a pull or a band, as no saddle converged", "neighbours_at_the_top_Å": "H 1.63, C 2.12, C 2.21, H 2.25, Si 2.72", "next_site_eV": 2.32, "neighbours_there_Å": "H 1.67, C 2.07, H 2.09, N 2.42, C 2.45, Si 2.47", "guest_moves_Å": 1.8, "film's_largest_move_Å": 4.1}, {"top_eV": 3.74, "neighbours_at_the_top_Å": "H 1.69, H 2.00, C 2.10, N 2.44", "next_site_eV": 3.27, "neighbours_there_Å": "H 1.73, N 2.01, C 2.08, H 2.39, Si 2.46", "guest_moves_Å": 4.5, "film's_largest_move_Å": 4.5, "lesser_sites_passed": 5}], "film's_bonds_changed_at_the_end": {"broken": {"Si–C": 1, "Si–N": 1, "C–H": 1}, "made": {"Si–N": 1, "Si–C": 2}}, "lasting_change_in_the_film_eV": 0.67}}}, "doubts": ["Some of these results are doubtful; see the notes after them."], "notes_on_the_results": {"doubts": ["At the highest top in cell 2, the state in r²SCAN, r²SCAN+rVV10, HSE06 and DD-PBE0 has a moment of about 3 μB, but the structure was found with 1.", "In cell 2 the guest leaves the film damaged, so a lower way probably exists, which may be a collective one.", "At the highest top in cell 3, in PBEsol, a hole lies in the film, or in a new bond between its anions.", "At the highest top in cell 3, in r²SCAN, r²SCAN+rVV10, HSE06 and DD-PBE0, much of the spin lies in the film, away from the guest.", "In cell 3 the guest leaves the film damaged, so a lower way probably exists, which may be a collective one.", "In the single step over the highest top in cell 3, one of the film's atoms moves 2.0 Å, and the guest only 0.1 Å. That may be what frees the guest, or a lower chain may avoid it."]}, "run_times": ["further relaxations at one charge, in r²SCAN at the searches' cutoff, in our DFT code, 4 runs (141 atoms): 212 to 243 s each on one H100.", "a stretch of the search for hops, in r²SCAN at the searches' cutoff, in our DFT code, 13 runs (141 atoms): 721 to 4,245 s each on one H100.", "searches for saddles and their ends with a learned potential, and not DFT, 8 runs (141 atoms): 751 to 1,033 s each on one shared H100.", "bands that could complete a lower chain, in r²SCAN at the searches' cutoff, in our DFT code, 4 runs (141 atoms): 90 to 252 s each on one H100.", "single points in r²SCAN, with the search for lower states, in our DFT code, 16 runs (140 to 141 atoms): 41 to 817 s each on 8 vCPUs (AMD EPYC 9755).", "single points in r²SCAN, then r²SCAN+rVV10, then PBEsol, with the search for lower states, in our DFT code, 11 runs (141 atoms): 163 to 499 s each on 8 vCPUs (AMD EPYC 9755).", "single points in HSE06, then DD-PBE0, with the search for lower states, in our DFT code, 11 runs (141 atoms): 22 to 62 s each on one H100.", "relaxations of the film with the guest taken out, in r²SCAN at the searches' cutoff, in our DFT code, 4 runs (140 atoms): 441 to 554 s each on 4 vCPUs (AMD EPYC 9755).", "saddles from proposed paths, in r²SCAN at the searches' cutoff, in our DFT code, 3 runs (141 atoms): 347 to 673 s each on one H100."]}